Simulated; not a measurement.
{"formula": "NaBaAs", "space_group": "P-62m", "property": "electric field gradients and quadrupole couplings", "method": {"name": "r²SCAN+rVV10", "program": "dft", "known_error": "In our tests on 74 crystals, 83 quadrupole couplings of various elements lay typically 10% from the measured ones, and within 25% four times in five, though small ones can be far off."}, "notes": ["The gradients are for atoms at rest. Vzz is the tensor's principal value of largest size. A coupling is the size of eQVzz/h, for the isotope's tabulated quadrupole moment Q (Stone, IAEA, INDC(NDS)-0833, 2021). A site's number counts its element's sites in the structure's order.", "The remaining notes are on the crystal's structure and ground state.", "The gap in r²SCAN+rVV10 is typically 20 to 30% too narrow, by our tests."], "structure": {"cell": {"a": 8.062, "c": 4.769}, "sites": [["Na", "3f", 0.2414, 0, 0], ["Ba", "3g", 0.585, 0, 0.5], ["As", "1b", 0, 0, 0.5], ["As", "2c", "1/3", "2/3", 0]], "relaxed_in": "r²SCAN+rVV10", "starting_structure": "a calculated one, made by putting other elements into a structure from the Materials Project or the Crystallography Open Database and relaxing it with the learned potential PET-OMat"}, "values": {"sites": {"Na": {"Vzz_1e21_V_per_m2": -0.46, "asymmetry": 0.32, "isotope": "23Na", "quadrupole_coupling_size_MHz": 1.17, "highest_NQR_line_MHz": 0.594}, "Ba": {"Vzz_1e21_V_per_m2": 11.0, "asymmetry": 0.05, "isotope": "137Ba", "quadrupole_coupling_size_MHz": 62.9, "highest_NQR_line_MHz": 31.5}, "As1": {"Vzz_1e21_V_per_m2": -0.88, "asymmetry": 0.0, "Vzz_axis": "along c", "isotope": "75As", "quadrupole_coupling_size_MHz": 6.65, "highest_NQR_line_MHz": 3.33}, "As2": {"Vzz_1e21_V_per_m2": -3.87, "asymmetry": 0.0, "Vzz_axis": "along c", "isotope": "75As", "quadrupole_coupling_size_MHz": 29.1, "highest_NQR_line_MHz": 14.6}}}, "ground_state": {"method": "r²SCAN+rVV10", "program": "dft", "energy_above_hull_meV_per_atom": 0, "magnetic_order": "none"}, "notes_on_the_results": {"notes": ["By Löwdin's projections, As1's p orbital along the axis of Vzz holds 1.52 electrons, and the two across it 1.42 each on average; As2's p orbital along the axis of Vzz holds 1.39 electrons, and the two across it 1.41 each on average. These counts move charge from anions to cations, so they compare only between sites with like neighbours, and to about 0.03 electron. In our tests an imbalance of under 0.2 electron followed the gradient poorly."]}, "run_times": {"this_property": ["r²SCAN+rVV10 single point with electric field gradients (9 atoms, 200 k-points): 40 s on 4 vCPUs (Intel Xeon).", "r²SCAN+rVV10 single point (9 atoms, 200 k-points): 48 s on 4 vCPUs (Intel Xeon).", "Together these used 5.9 vCPU-minutes."]}}